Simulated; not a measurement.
{"formula": "CeHf3O8", "space_group": "P1", "property": "dielectric response", "method": {"name": "r²SCAN perturbation theory, at 0 K", "program": "dft", "known_error": "In our tests against measurements, in r²SCAN, electronic permittivities over 5, in transition metals' compounds, were typically 16% too high (12 crystals), and static ones from 20 to 40 were 16% off (20, mostly measured at room temperature)."}, "notes": ["The indices and the reflectance, at normal incidence, hold well below the gap and above the vibrations, and the polarisability is by Clausius and Mossotti's relation. A single permittivity is a mean over directions, and the single index and the reflectance follow from the mean electronic permittivity. The principal indices are listed lowest first, and the birefringence is their spread.", "Tensors have x along a and y in the plane of a and b, and a Born tensor is that of the atom at its site's listed position, with a row for each direction of the field. An element's sites are numbered in the structure's order.", "The listed frequencies are harmonic, at Γ and transverse, with each degenerate set given once. Stability away from Γ wasn't calculated.", "The static permittivity is for a cell that keeps its shape, so it leaves out any part from a piezoelectric strain.", "The values leave out spin–orbit coupling.", "The remaining notes are on the crystal's structure and ground state.", "The gap in r²SCAN is typically 20 to 30% too narrow, by our tests.", "With spin–orbit coupling a gap in r²SCAN is usually too narrow, so it needn't be nearer the real one than the gap without."], "values": {"static_permittivity": 28.1, "electronic_permittivity": 5.36, "ionic_permittivity": 22.7, "refractive_index": 2.31, "principal_refractive_indices": [2.291, 2.308, 2.344], "birefringence": 0.053, "reflectance_below_the_gap": 0.157, "electronic_polarisability_Å3_per_formula_unit": 20.0, "static_permittivity_tensor": [[28.0, -1.0, 0.2], [-1.0, 30.6, -2.3], [0.2, -2.3, 25.7]], "electronic_permittivity_tensor": [[5.45, -0.09, 0.03], [-0.09, 5.29, 0.01], [0.03, 0.01, 5.33]], "born_charges_e": [{"site": "Ce", "mean": 5.51, "tensor": [[5.61, -0.28, -0.22], [-0.32, 5.45, 0.03], [0.1, -0.06, 5.47]]}, {"site": "Hf1", "mean": 5.35, "tensor": [[5.07, -0.28, 0.36], [-0.41, 5.44, -0.11], [0.26, 0.26, 5.55]]}, {"site": "Hf2", "mean": 5.36, "tensor": [[5.79, -0.15, -0.27], [0.23, 5.59, 0.09], [-0.05, 0, 4.71]]}, {"site": "Hf3", "mean": 5.34, "tensor": [[5.87, 0.44, 0.48], [0.19, 4.57, -0.11], [-0.17, -0.2, 5.58]]}, {"site": "O1", "mean": -2.71, "tensor": [[-2.67, 0.24, -0.15], [0.21, -2.65, 0.3], [-0.15, 0.3, -2.81]]}, {"site": "O2", "mean": -2.65, "tensor": [[-2.69, 0.25, 0.13], [0.33, -2.58, -0.16], [0.24, -0.12, -2.69]]}, {"site": "O3", "mean": -2.59, "tensor": [[-2.49, -0.29, -0.08], [-0.12, -2.57, -0.27], [-0.23, -0.25, -2.71]]}, {"site": "O4", "mean": -2.72, "tensor": [[-2.58, -0.22, 0.1], [-0.22, -2.78, 0.28], [0.04, 0.23, -2.79]]}, {"site": "O5", "mean": -2.79, "tensor": [[-3.15, 1.09, -0.77], [1.01, -2.8, -0.32], [-0.83, -0.32, -2.42]]}, {"site": "O6", "mean": -2.66, "tensor": [[-2.91, 0.54, 0.49], [0.51, -2.49, 0.11], [0.74, 0.03, -2.58]]}, {"site": "O7", "mean": -2.73, "tensor": [[-2.9, -0.56, -0.84], [-0.67, -2.63, 0.49], [-1.01, 0.45, -2.66]]}, {"site": "O8", "mean": -2.71, "tensor": [[-2.95, -0.78, 0.76], [-0.74, -2.55, -0.32], [1.06, -0.33, -2.64]]}], "infrared_active_frequencies_cm-1": [91, 107, 118, 134, 136, 142, 156, 195, 222, 233, 246, 256, 266, 278, 289, 305, 314, 338, 347, 367, 397, 410, 451, 479, 508, 530, 552, 562, 596, 616, 645, 680, 714], "permittivity_that_each_adds": [2.92, 1.27, 0.2, 0.18, 0.66, 0.62, 0.38, 2.83, 2.09, 0.19, 0.59, 0.67, 0.17, 1.05, 1.34, 0.35, 1.42, 2.2, 0.73, 1.43, 0.13, 0.7, 0.21, 0.17, 0.05, 0.02, 0.02, 0.07, 0.03, 0.0, 0.01, 0.01, 0.06], "other_optical_frequencies_cm-1": [], "highest_polar_longitudinal_frequency_cm-1": 751}, "structure": {"cell": {"a": 5.154, "b": 5.175, "c": 5.311, "alpha": 91.42, "beta": 90.39, "gamma": 91.58}, "sites": [["Ce", "1a", 0, 0, 0], ["Hf", "1a", 0.0246, 0.5139, 0.4563], ["Hf", "1a", 0.4815, 0.5132, 0.9538], ["Hf", "1a", 0.4838, 0.0194, 0.513], ["O", "1a", 0.2192, 0.2694, 0.705], ["O", "1a", 0.244, 0.7559, 0.74], ["O", "1a", 0.2951, 0.7592, 0.2535], ["O", "1a", 0.2996, 0.2706, 0.2233], ["O", "1a", 0.6626, 0.1782, 0.8456], ["O", "1a", 0.7218, 0.6904, 0.6495], ["O", "1a", 0.8116, 0.6293, 0.1434], ["O", "1a", 0.8166, 0.1615, 0.365]], "relaxed_in": "r²SCAN", "starting_structure": "an ordered model of a disordered alloy, made by putting other elements into a structure from the Materials Project or the Crystallography Open Database and relaxing it with the learned potential PET-OMat"}, "ground_state": {"method": "r²SCAN", "program": "dft", "energy_above_hull_meV_per_atom": 56, "magnetic_order": "none"}, "notes_on_the_results": {"notes": ["Of the 22.7 that the ions add to the mean permittivity, 2.92 comes from the vibration at 91 cm⁻¹ (kinetic energy 43% O, 34% Hf and 23% Ce), 2.83 from that at 195 cm⁻¹ (82% O and 12% Ce) and 2.20 from that at 338 cm⁻¹ (89% O). The polar vibrations' mean frequency, weighted by what each adds and taken over inverse squares, is 168 cm⁻¹.", "The lowest optical vibration's kinetic energy is 43% O, 34% Hf and 23% Ce, and the highest one's 100% O."]}, "run_times": {"this_property": ["r²SCAN DFPT Γ-point phonons, permittivity and Born charges with their ground state (12 atoms, 108 k-points, 144-point k-mesh for the field's response in a reduced basis): 17 min on 16 vCPUs (AMD EPYC)."]}}